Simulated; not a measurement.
{"property": "capture of carriers at a defect's level", "host": "monoclinic HfO₂", "formula": "HfO2", "space_group": "P2_1/c", "defect": "Sc on a site of Hf next to an interstitial Cu", "symbol": "Sc_Hf–Cu_i", "level": "(0/-1)", "series": ["Capture at the levels of Sc_Hf–Cu_i in monoclinic HfO₂", "Capture at the (0/-1) level of Sc_Hf in monoclinic HfO₂, alone and with a neighbouring defect", "Capture at the (0/-1) level of Cu_i in monoclinic HfO₂, alone and with a neighbouring defect"], "method": "Every value is calculated by DFT, and not measured, in our plane-wave PAW DFT code. Each is under its method's name: the screened hybrid HSE06; DD-r²SCAN, which is r²SCAN with a share of 1/ε∞ = 0.22 of unscreened exact exchange; the middle-range hybrid HISS; or plain r²SCAN, whose gap is too narrow. The cell has 144 sites, on r²SCAN's lattice, with one mean-value k-point and smooth cutoffs centred on 510 eV (HSE06 and HISS) and 540 eV (DD-r²SCAN and r²SCAN). Each charge's start came from a search of many sites, shapes and spins in r²SCAN and HSE06, on an earlier build. HSE06 relaxed those starts. To find two states that a downhill path joins, one charge's structure is then given the other charge and relaxed. Each method relaxed both states at those spins, and followed each along the line through the minima, with closed shells kept unpolarised. Lower electronic states were searched for at both minima's structures, and not at the other points. The points take a looser SCF tolerance than the default, which moved a test's energy by under 0.2 meV. Where the carrier leaves its orbital on the defect, the difference of the two curves is extended as a straight line. Levels have Kumagai and Oba's correction (Phys. Rev. B 89, 195205), and count from that method's own band edges. The ions beyond the cell are added, as a second vibration that a point charge displaces, to the relaxation energies, Huang–Rhys factors, light, barriers and cross-sections. Cross-sections follow Alkauskas, Yan and Van de Walle (Phys. Rev. B 90, 075202), on each method's anharmonic curves. All take HSE06's electron–phonon coupling with the bands within 26 meV of the edge, uncorrected for the cell's charge, and a point charge's Sommerfeld factor at HSE06's harmonic mean mass. That analysis is by our own code. There is no spin–orbit coupling, dispersion term, vibrational entropy or narrowing of the gap by vibrations.", "lab_check": {"result": "This kind missed most of the marks that were set before it was compared with measurements. Only its levels passed. The figures are HSE06's, mostly for Si, Ge and GaN, and no gate oxide or silicon nitride was checked.", "levels": "Passed in HSE06 and DD-r²SCAN, and missed in the other two. 55 of 57 were found, and missed by 0.13 eV on average (10% of the gap), and by up to 0.67. DD-r²SCAN's missed by 0.13, HISS's by 0.18 and r²SCAN's by 0.28. Differences within a host missed by 0.14 eV, which is 90% of their mean size, though those over 0.2 eV had the right sign in 93% of pairs. The only three in oxides (Ga₂O₃ and ZnO) were all about 0.4 eV too shallow (34 to 71% of their depth). HSE06's gaps of GaN and AlN are 8% too narrow, and the other hybrids' 5 to 16% too wide. Oxides' gaps may be further off.", "relaxation_energies": "Missed. 20 were too large by 0.17 eV on average (53% of the measured mean), as an offset and not a factor, and the other hybrids' were larger still. In GaN about 0.07 eV of that comes from how the measured ones are defined. Changes within a host were good to 28%, and those over 0.1 eV had the right sign in 96% of pairs. Ten phonon energies were 37% too low, largely as they leave out the ions beyond the cell.", "light": "Missed. All 16 energies were too low, by 0.45 eV on average (17%; DD-r²SCAN's missed by 12% and HISS's by 11%) and by up to 1.3 in ZnO, though changes over 0.2 eV within a host all had the right sign. Ten widths in GaN were within 11% on average, but their order was unreliable.", "cross_sections": "Missed badly. 30 of 44 got a value. The 16 that release under three times their relaxation energy were off by a median factor of 10, and by up to 10⁵. The other 14 were off by a median factor of about 6,000, and by up to 10¹⁰ or more, nearly all too low, as were all 7 at attractive centres.", "barriers": "Missed. The cross-sections' own had a value for only 11, which missed by 0.02 eV on average, or as much as their size. Of the 16 classical barriers on the curves, 8 were under 0.1 eV, and the rest were 0.12 to 2.3 eV. So a high barrier or a small cross-section here doesn't show that the real capture is slow."}, "known_error": "A random sample, of 69 levels of 25 defects, was repeated in HSE06 in a cell about twice as large, at one k-point. In gaps over 2 eV the levels moved by 0.3% of the gap on average, the relaxation energies by 1.5% of their mean and the barriers by 5% of theirs. In narrower gaps those were 1.3%, 7% and 27%, the last mostly in a few cases. Cross-sections typically moved under twofold, but at worst by over 10⁵ (in Ge). By the later, fuller set of those repeats, about one in nine distances between the minima, and one in seven Huang–Rhys factors, moved by 10% or more. Searching 26 crossings in all coordinates changed their barriers by about 20% of their mean, and lowered 5 by over 0.1 eV. In a small cell, VASP's HSE06 repeated 172 sums of the two relaxation energies to 0.3% of their mean in the wider gaps, and to 0.5% in the narrower. In one more it ended in another electronic state, and was 55% higher. A barrier that rests on an extended curve is rough. Searching 61 defects again, with three times the random moves, found a lower state at 7 of their 183 stable charges (4%).", "definitions": "Q is the mass-weighted distance along the straight line from the higher charge's minimum (x = 0) to the lower's (x = 1). A charge's relaxation energy is its energy at the other's structure above its own minimum. Its phonon energy is from the cell's curvature along Q about that minimum, and its Huang–Rhys factor counts the phonons in its relaxation. A barrier on the curves is the least classical energy at which the two states meet, with the carrier at its band's edge. Tunnelling or a crossing off the line can make a real activation energy far lower, and a repulsive centre's field adds to it. Marcus's is (released − λ)²/4λ, for the mean relaxation energy λ, where the two are within twofold. A capture is inverted if it releases more than the final charge's relaxation energy. Light's energies are vertical ones, between the level and that band's edge. They're given where they lie in the gap and both charges keep the carrier on the defect, and don't show that it glows. A width is at half height, for a Gaussian. It takes one vibration along the line for all those in the cell, and so is narrower than they would give wherever soft and stiff ones both take part. A cross-section is for direct capture by many phonons alone, into one final structure, and is the coefficient over √(3kT/m), with the density-of-states mass. It leaves out capture through excited or hydrogen-like states, other vibrations, Auger capture and light, so a real one can be far larger. The carrier is taken to be in its band, though many oxides trap holes by themselves. A host's atom between the sites, with an empty site beside it, has sometimes just swung aside by about 1 Å, with its bonds whole. A small v is a vacancy.", "notes_with_values_in_HSE06_unless_they_name_another_method": ["In this host HSE06 traps a hole with no defect, about 0.11 eV from its band's edge. So a defect binds one only by as much as its level is deeper than that.", "Some of these results are doubtful; see the notes after them."], "band_gap_eV": {"HSE06": 5.72, "DD-r²SCAN": 6.58, "HISS": 6.58, "r²SCAN": 4.59}, "level_above_valence_band_eV": {"HSE06": 5.17, "DD-r²SCAN": 5.68, "HISS": 5.92, "r²SCAN": 4.3}, "distance_between_the_minima_u½Å": {"HSE06": 3.01, "DD-r²SCAN": 3.11, "HISS": 3.16, "r²SCAN": 2.88}, "longest_move_of_an_atom_Å": {"HSE06": 0.18, "DD-r²SCAN": 0.19, "HISS": 0.19, "r²SCAN": 0.18}, "part_of_each_relaxation_energy_from_ions_beyond_the_cell_eV": 0.28, "states": [{"charge": 0, "net_spin_μB": 0, "structure_in_HSE06": "One Sc lies on a 7-fold site of Hf, with 7 O at 2.11 to 2.29 Å and 1 Cu at 2.64 Å. One Cu lies between the sites, with 4 O at 1.90 to 2.47 Å, 3 Hf at 2.58 to 2.84 Å and 1 Sc at 2.64 Å. Those two atoms are 2.64 Å apart.", "relaxation_energy_eV": {"HSE06": 1.26, "DD-r²SCAN": 1.34, "HISS": 1.38, "r²SCAN": 1.18}, "phonon_energy_meV": {"HSE06": 31, "DD-r²SCAN": 31, "HISS": 31, "r²SCAN": 32}, "Huang_Rhys_factor": {"HSE06": 35.0, "DD-r²SCAN": 37.0, "HISS": 38.0, "r²SCAN": 32.0}}, {"charge": -1, "net_spin_μB": 1, "structure_in_HSE06": "One Sc lies on a 7-fold site of Hf, with 7 O at 2.11 to 2.31 Å and 1 Cu at 2.58 Å. One Cu lies between the sites, with 4 O at 1.94 to 2.42 Å, 1 Sc at 2.58 Å and 3 Hf at 2.58 to 2.75 Å. Those two atoms are 2.58 Å apart.", "relaxation_is_a_rough_one_from_an_extended_curve_in": "HSE06, DD-r²SCAN, HISS and r²SCAN", "relaxation_energy_eV": {"HSE06": 1.01, "DD-r²SCAN": 1.11, "HISS": 1.14, "r²SCAN": 0.97}, "phonon_energy_meV": {"HSE06": 29, "DD-r²SCAN": 29, "HISS": 29, "r²SCAN": 28}, "Huang_Rhys_factor": {"HSE06": 29.0, "DD-r²SCAN": 32.0, "HISS": 33.0, "r²SCAN": 28.0}}], "electron_capture": {"reaction": "Sc_Hf–Cu_i(0) + e⁻ → Sc_Hf–Cu_i(-1)", "centre": "neutral", "energy_released_eV": {"HSE06": 0.55, "DD-r²SCAN": 0.9, "HISS": 0.65, "r²SCAN": 0.28}, "barrier_rests_on_an_extended_curve_in": "HSE06, DD-r²SCAN, HISS and r²SCAN", "barrier_on_the_curves_eV": {"HSE06": 0.07, "DD-r²SCAN": 0.01, "HISS": 0.07}, "Marcus's_barrier_eV": {"HSE06": 0.07, "DD-r²SCAN": 0.02, "HISS": 0.07, "r²SCAN": 0.15}, "absorbed_light_that_frees_the_carrier_eV": {"HSE06": 1.81, "DD-r²SCAN": 2.24, "HISS": 2.03, "r²SCAN": 1.47}, "doubts_on_the_cross_section": "A value over 2.7e-14 cm² passes what s-wave scattering allows at 300 K, so it only shows that the capture is very fast.", "direct_multiphonon_cross_section_at_300_K_cm²": {"HSE06": 6.7e-15, "DD-r²SCAN": 4.7e-14, "HISS": 6.6e-15, "r²SCAN": 3.6e-16}, "its_range_among_the_hybrids_in_decades": 0.9, "in_HSE06": {"coupling_eV_per_u½Å": 0.052, "coupling_taken_at": "Sc_Hf–Cu_i(-1)", "Sommerfeld_factor_at_300_K": 1.0, "coefficient_at_300_K_cm³_per_s": 6.2e-08, "cross_section_cm²": {"150 K": 5.2e-15, "450 K": 7.7e-15}, "its_activation_energy_near_300_K_eV": 0.01}}, "hole_capture": {"reaction": "Sc_Hf–Cu_i(-1) + h⁺ → Sc_Hf–Cu_i(0)", "centre": "attractive", "energy_released_eV": {"HSE06": 5.17, "DD-r²SCAN": 5.68, "HISS": 5.92, "r²SCAN": 4.3}, "barrier_on_the_curves_eV": {"HSE06": "over 2.5", "DD-r²SCAN": "over 2.5", "HISS": "over 2.5"}, "Marcus's_barrier_eV": {"HSE06": "over 2.5", "DD-r²SCAN": "over 2.5", "HISS": "over 2.5", "r²SCAN": 2.41}, "emitted_light_eV": {"HSE06": 3.91, "DD-r²SCAN": 4.34, "HISS": 4.54, "r²SCAN": 3.12}, "its_width_at_0_K_eV": {"HSE06": 0.54, "DD-r²SCAN": 0.55, "HISS": 0.56, "r²SCAN": 0.53}, "doubts_on_the_cross_section": "In HSE06 the capture releases over three times its relaxation energy, where one vibration gives far too little, and other routes usually take over. The coupling along the line is very weak, as it is where symmetry forbids it, so other vibrations, or a band just past the edge, may carry the capture. An attractive centre often captures much faster through its hydrogen-like states.", "direct_multiphonon_cross_section_at_300_K_cm²": {"HSE06": "under 1e-24", "DD-r²SCAN": "under 1e-24", "HISS": "under 1e-24", "r²SCAN": "under 1e-24"}, "in_HSE06": {"coupling_eV_per_u½Å": 0.0015, "coupling_taken_at": "Sc_Hf–Cu_i(-1)", "Sommerfeld_factor_at_300_K": 15.0}}, "agreement_between_methods": {"the_level_lies": {"in the gap's upper half": "HSE06, DD-r²SCAN, HISS and r²SCAN"}, "the_lower_barrier_on_the_curves_is": {"the electron's": "HSE06, DD-r²SCAN, HISS and r²SCAN"}, "the_electron's_capture_is": {"not inverted": "HSE06, DD-r²SCAN, HISS and r²SCAN"}, "the_hole's_capture_is": {"inverted": "HSE06, DD-r²SCAN, HISS and r²SCAN"}, "range_of_λ_among_the_hybrids_as_percent_of_its_mean": 11}, "atoms_in_HSE06": {"orbital_that_takes_the_carrier": "By Löwdin's projections at x = 0.5 and one k-point, which can make like atoms differ, it has 22% on Hf1 (mostly d), 14% on Cu1 (mostly s), 14% on Hf2 (mostly d) and 8% on Hf3 (mostly d), and 5% on the half of the atoms that is furthest from the defect.", "bonds_and_near_distances_that_change_most_Å_from_0_to_-1": ["O3–Cu1 2.014 → 2.272", "Hf2–Cu1 2.840 → 2.684", "O3–Hf4 2.204 → 2.089", "Hf5–O12 2.196 → 2.116", "Hf1–O14 2.104 → 2.172", "Hf1–O13 2.073 → 2.137"], "columns": "atom | place at x = 0, in Å from the defect's middle | move to x = 1, in Å | moments at x = 0 and 1, in μB | Bader charges likewise", "nearest_atoms": ["Sc1 | 1.22 -0.06 -0.50 | 0.01 -0.02 -0.02 | 0.00 0.01 | 2.15 2.14", "Cu1 | -1.22 0.06 0.50 | 0.03 -0.08 -0.12 | 0.00 0.20 | 0.62 0.30", "O1 | -0.57 -1.23 -0.74 | 0.11 -0.10 -0.11 | 0.00 0.06 | -1.33 -1.32", "O2 | -0.02 1.58 0.23 | -0.03 -0.04 0.02 | 0.00 0.00 | -1.35 -1.35", "O3 | -2.86 0.96 1.24 | -0.11 0.11 0.03 | 0.00 0.07 | -1.39 -1.40", "O4 | 2.71 1.09 -1.43 | 0.00 0.00 0.00 | 0.00 0.00 | -1.41 -1.41", "O5 | 0.35 0.60 -2.33 | 0.00 0.01 -0.01 | 0.00 0.00 | -1.35 -1.35", "O6 | 1.76 -1.52 1.01 | 0.00 -0.01 0.00 | 0.00 0.00 | -1.41 -1.41", "O7 | 2.22 -1.61 -1.64 | 0.02 0.00 -0.01 | 0.00 0.00 | -1.40 -1.40", "O8 | 2.25 1.03 1.24 | 0.00 0.00 0.00 | 0.00 0.00 | -1.41 -1.41", "O10 | -1.09 -1.98 1.94 | -0.04 -0.12 0.09 | 0.00 0.04 | -1.36 -1.36", "O11 | -0.56 0.60 2.90 | 0.02 0.01 0.01 | 0.00 0.01 | -1.37 -1.37", "Hf1 | -2.32 -0.52 2.76 | 0.02 0.03 -0.10 | 0.00 0.19 | 2.72 2.61", "O12 | -3.43 -1.55 1.04 | -0.11 -0.02 0.03 | 0.00 0.05 | -1.41 -1.42", "Hf2 | -1.84 -2.67 0.04 | 0.01 0.06 0.04 | 0.00 0.13 | 2.75 2.66", "Hf3 | -4.05 -0.06 -0.41 | 0.04 0.00 0.04 | 0.00 0.07 | 2.76 2.72", "Hf4 | -4.47 2.11 2.21 | -0.03 0.01 0.02 | 0.00 0.02 | 2.77 2.76", "O13 | -1.51 -1.14 4.57 | 0.00 0.02 -0.02 | 0.00 0.00 | -1.36 -1.36", "O14 | -3.85 -1.63 3.67 | 0.00 0.01 -0.01 | 0.00 0.00 | -1.41 -1.41", "Hf5 | -4.48 -3.08 2.21 | 0.00 0.01 0.01 | 0.00 0.02 | 2.77 2.76"]}, "curves_in_HSE06": {"columns": "x | Q in u½Å | the cell's energy in eV above its own minimum, of Sc_Hf–Cu_i(0) | of Sc_Hf–Cu_i(-1). Brackets mark a point that the curve leaves out, as one charge's electrons are changing their state there or before it, and a dash one that wasn't obtained.", "points": ["-1.46 | -4.39 | 2.631 | –", "-1.10 | -3.32 | 1.422 | –", "-0.74 | -2.23 | 0.616 | –", "-0.37 | -1.12 | 0.149 | (0.813)", "0.00 | 0.00 | 0.000 | (0.627)", "0.25 | 0.75 | 0.064 | 0.427", "0.50 | 1.51 | 0.251 | 0.206", "0.75 | 2.26 | 0.556 | 0.054", "1.00 | 3.01 | 0.976 | 0.000", "1.40 | 4.23 | 1.895 | 0.155", "1.79 | 5.40 | 3.049 | 0.610", "2.19 | 6.60 | 4.502 | 1.406", "2.61 | 7.85 | 6.306 | 2.605"]}, "host_crystal": {"primitive_cell_Å": ["5.1136 0.0000 -0.0068", "0.0000 5.1816 0.0000", "-0.8647 0.0000 5.2237"], "supercell_matrix": [[-1, 2, -1], [1, 2, 1], [2, -1, -1]], "nearest_image_Å": 12.4, "means_over_directions_in_r²SCAN": {"optical_permittivity": 4.55, "static_permittivity": 17.6, "mean_longitudinal_optical_phonon_meV": 83}, "masses_of_one_band_and_valley_in_HSE06": {"electron": {"density_of_states": 1.6, "harmonic_mean": 1.3}, "hole": {"density_of_states": 3.1, "harmonic_mean": 2.7}}}, "notes_on_the_results": {"notes_with_values_in_HSE06_unless_they_name_another_method": ["This Sc_Hf–Cu_i(0) lies 0.06 eV above the lowest that was found at that charge. The level between the two charges' lowest states is at 5.23 eV from the valence band's edge.", "Sc_Hf–Cu_i(-1) is never the lowest charge (a negative U), by at least 0.16 eV: 0 and -2 are equal at 5.06 eV from the valence band's edge."]}, "run_times": ["HSE06 relaxation and search for lower electronic states in our DFT code, 3 runs (145 atoms): 32 to 33 s each on one H100.", "HSE06 in our DFT code: both charges' relaxations, the points of both curves, and the searches for lower electronic states (145 atoms): 221 s on one H100.", "HSE06 relaxation of the perfect supercell, and band edges in the primitive cell, in our DFT code (144 atoms): 19 s on one H200.", "HSE06 electron–phonon couplings with the band edges in our DFT code (145 atoms): 115 s on one H100.", "DD-r²SCAN in our DFT code: both charges' relaxations, the points of both curves, and the searches for lower electronic states (145 atoms): 293 s on one H100.", "DD-r²SCAN relaxation of the perfect supercell, and band edges in the primitive cell, in our DFT code (144 atoms): 17 s on one H200.", "HISS in our DFT code: both charges' relaxations, the points of both curves, and the searches for lower electronic states (145 atoms): 345 s on one H100.", "HISS relaxation of the perfect supercell, and band edges in the primitive cell, in our DFT code (144 atoms): 49 s on one H200.", "r²SCAN in our DFT code: both charges' relaxations, the points of both curves, and the searches for lower electronic states (145 atoms): 1,549 s on 32 vCPUs (AMD EPYC 9755).", "r²SCAN relaxation of the perfect supercell, and band edges in the primitive cell, in our DFT code (144 atoms): 20 s on 32 vCPUs (AMD EPYC)."]}